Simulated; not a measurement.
{"formula": "LaNiCuZn2", "space_group": "Imm2", "property": "relaxed structure and formation energy", "method": {"name": "r²SCAN", "program": "dft", "known_error": "On alloys and other crystals with few anions or none in our tests, it missed measured formation enthalpies by 0.05 eV per atom and volumes by 1.5% on average. Its competing phases and elements may have used any of our builds. Put on one zero, their energies agreed within 0.13 meV per atom in nine of ten, but about one magnetic run in fifty ended in another state."}, "notes": ["A learned potential took the relaxation's first steps, and DFT finished it. No distortion of lower symmetry was looked for, except any that an order of spins or orbitals brings, so the crystal may be unstable against one.", "The hull is built from a list of measured and predicted phases of these elements, in the same method. Most of those were relaxed by a learned potential and then loosely by DFT, which in a few left the potential's cell as it was.", "In our tests the cohesive energies of 22 transition metals missed by 0.4 eV per atom on average, and a compound carries its elements' errors in proportion.", "The states at the Fermi level are averaged over about 0.1 eV.", "A label such as Zn1 counts that element's sites, in the structure's order.", "Our list of phases has no other structure of this formula, so none was compared."], "values": {"formation_energy_eV_per_atom": -0.249, "energy_above_hull_meV_per_atom": 88, "cohesive_energy_eV_per_atom": 3.33, "band_gap_eV": 0.0, "states_at_fermi_level_per_eV_per_atom": 0.49, "unenhanced_sommerfeld_coefficient_mJ_per_K2_per_mol_of_atoms": 1.15, "density_g_per_cm3": 7.41, "volume_Å3_per_atom": 17.56, "magnetic_order": "none", "dimensions_of_bonding": 3, "is_polar": true, "nearest_neighbours_Å": {"Ni–Zn": 2.45, "Cu–Zn": 2.49, "La–Ni": 3.07}, "neighbours": {"La": "4 Ni at 3.07 Å, 8 Zn (4 at 3.18, 2 at 3.25 and 2 at 3.45 Å), 4 Cu (2 at 3.19 and 2 at 3.50 Å) and 2 La at 4.00 Å [1 more Zn at 3.97 Å]", "Ni": "3 Zn (1 at 2.45 and 2 at 2.46 Å), 2 Cu at 2.49 Å and 4 La at 3.07 Å", "Cu": "6 Zn (2 at 2.49 and 4 at 2.87 Å), 2 Ni at 2.49 Å and 4 La (2 at 3.19 and 2 at 3.50 Å)", "Zn1": "1 Ni at 2.45 Å, 2 Cu at 2.49 Å, 2 Zn at 2.52 Å and 4 La at 3.18 Å", "Zn2": "2 Ni at 2.46 Å, 2 Zn at 2.52 Å, 4 Cu at 2.87 Å and 4 La (2 at 3.25 and 2 at 3.45 Å) [distorted cuboctahedron]"}, "lowest_mixture_of_other_formulas": [{"formula": "LaNiZn2", "space_group": "Cmcm", "share_of_atoms": 0.4, "formation_energy_eV_per_atom": -0.406, "structure_is_by_analogy": true}, {"formula": "LaCu2Zn3", "space_group": "P6/mmm", "share_of_atoms": 0.267, "formation_energy_eV_per_atom": -0.313, "structure_is_by_analogy": true}, {"formula": "LaNi3Zn2", "space_group": "P6/mmm", "share_of_atoms": 0.2, "formation_energy_eV_per_atom": -0.365, "structure_is_by_analogy": true}, {"formula": "LaCu5", "space_group": "P6/mmm", "share_of_atoms": 0.133, "formation_energy_eV_per_atom": -0.137, "structure_is_from": "the Materials Project"}], "energy_above_that_mixture_meV_per_atom": 88}, "structure": {"cell": {"a": 4.001, "b": 4.121, "c": 10.648}, "sites": [["La", "2a", 0, 0, 0], ["Ni", "2a", 0, 0, 0.3977], ["Cu", "2b", 0, 0.5, 0.2661], ["Zn", "2a", 0, 0, 0.6275], ["Zn", "2b", 0, 0.5, 0.7639]], "relaxed_in": "r²SCAN", "before_relaxation": {"source": "a calculated one from the Alexandria database", "space_group": "Imm2", "cell": {"a": 4.053, "b": 4.134, "c": 10.77}, "sites": [["La", "2a", 0, 0, 0], ["Ni", "2a", 0, 0, 0.3994], ["Cu", "2b", 0, 0.5, 0.2665], ["Zn", "2a", 0, 0, 0.6262], ["Zn", "2b", 0, 0.5, 0.7645]]}}, "notes_on_the_results": {"notes": ["The formation energy is relative to double hcp La, ferromagnetic fcc Ni, fcc Cu and hcp Zn.", "No lower state came from starting with parallel or opposed spins."]}, "run_times": {"relaxation_and_ground_state": ["The learned potential PET-OMat, first guess at the structure, which DFT may not use (5 atoms): 5 s on 4 vCPUs (AMD EPYC).", "r²SCAN single point, 10 runs: from 8 s (5 atoms, 480 k-points, light settings) to 36 s (10 atoms, 196 k-points, spin-polarised, light settings) on 4 vCPUs (AMD EPYC), summing to 2.6 min.", "r²SCAN single point, 3 runs (10 atoms, spin-polarised, light settings): from 13 s (216 k-points) to 16 s (240 k-points) on 16 vCPUs (AMD EPYC), summing to 44 s.", "r²SCAN relaxation (5 atoms, 480 k-points, 7 steps): 26 s on 4 vCPUs (AMD EPYC).", "r²SCAN relaxation (5 atoms, 960 k-points, 5 steps): 16 s on 16 vCPUs (AMD EPYC).", "r²SCAN single point with band energies (5 atoms, 480 k-points, bands at 363 k-points): 28 s on 4 vCPUs (AMD EPYC).", "Together these used 30 vCPU-minutes."]}}